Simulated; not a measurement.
{"formula": "RbMn4(PO4)3", "space_group": "Pnnm", "property": "effective masses", "method": {"name": "r²SCAN+U without spin–orbit coupling or phonons, as the bare bands' conductivity masses, averaged over each edge's carriers at 300 K", "program": "The DFT code and BoltzTraP2 26.3.1"}, "notes": ["A carrier's mass is the harmonic mean over directions.", "The distance to the next band is the least at one k-point, among the states within 0.1 eV of the edge.", "The moments are held in their order, which a real crystal may have lost at 300 K. Another order, even of nearly the same energy, can halve or double a heavy mass.", "Values are capped at 50 mₑ. A heavier mass is only rough, and the interpolation's noise can make it far too light.", "These masses can depend strongly on the U, and with the same U two codes differed by a quarter in one of our tests. Real carriers in such a crystal may hop as small polarons, which are left out.", "Coordinates of k are in the reciprocal axes of the conventional cell.", "The remaining notes are on the crystal's structure and ground state.", "In our tests on oxides of divalent Mn or Ni, the gap in r²SCAN with a U was mostly too narrow, by up to 1.8 eV.", "r²SCAN+U can choose the wrong magnetic order, or give one to a crystal that really has none."], "caution": "Some of these results are doubtful; see the notes after them.", "values": {"electron_mass_mₑ": 0.53, "electron_masses_by_direction_mₑ": {"along a": 0.5, "along c": 0.52, "along b": 0.59}, "electron_density_of_states_mass_mₑ": 0.53, "effective_density_of_conduction_states_at_300_K_per_cm3": 9.5e+18, "conduction_bottom_at": "Γ", "distance_to_the_next_conduction_band_of_its_spin_eV": 0.28, "hole_mass_mₑ": 5.9, "hole_masses_by_direction_mₑ": {"along c": 2.2, "along a": 22, "along b": "over 50"}, "hole_density_of_states_mass_mₑ": 5.6, "effective_density_of_valence_states_at_300_K_per_cm3": 3.3e+20, "valence_top_at": "zone-boundary point k = (0.5, 0.5, 0.5)", "distance_to_the_next_valence_band_of_its_spin_eV": 0.0}, "structure": {"cell": {"a": 9.894, "b": 16.809, "c": 6.453}, "sites": [["Rb", "4g", 0.2036, 0.0329, 0], ["Mn", "4g", 0.0436, 0.5952, 0], ["Mn", "4g", 0.4774, 0.6405, 0], ["Mn", "8h", 0.2512, 0.2965, 0.2524], ["P", "4g", 0.0423, 0.2184, 0], ["P", "4g", 0.2869, 0.4624, 0], ["P", "4g", 0.4576, 0.1684, 0], ["O", "4g", 0.1134, 0.7737, 0], ["O", "4g", 0.1048, 0.3045, 0], ["O", "4g", 0.1328, 0.4768, 0], ["O", "4g", 0.3542, 0.5437, 0], ["O", "4g", 0.3869, 0.2532, 0], ["O", "4g", 0.387, 0.8163, 0], ["O", "8h", 0.0853, 0.6244, 0.3053], ["O", "8h", 0.0945, 0.1788, 0.1977], ["O", "8h", 0.1684, 0.912, 0.3103]], "relaxed_in": "r²SCAN+U (U = 1.7 eV on Mn)", "starting_structure": "a measured one from the Crystallography Open Database"}, "ground_state": {"method": "r²SCAN+U", "program": "dft", "energy_above_hull_meV_per_atom": 0, "magnetic_order": "antiferromagnetic"}, "notes_on_the_results": {"notes": ["Holes, whose edge lies at the zone-boundary point k = (0.5, 0.5, 0.5): 2.18 mₑ along c, 21.7 along a and 2200 along b, with a harmonic mean of 5.94. Their density-of-states mass, with all bands and valleys, is 5.56 mₑ. At the edge's own wavevector, the next band of its spin lies 0.06 eV lower. Among the states within 0.1 eV of the edge, that vertical distance falls to zero."], "on_the_method": {"known_error": "We have no test on magnets or on bands as narrow as its holes', whose masses depend strongly on the functional and the U, and whose real carriers often hop as small polarons."}}, "run_times": {"this_property": ["r²SCAN+U single point with band energies, 9 runs (80 atoms, 40 k-points, spin-polarised): from 2.1 min (bands at 21 k-points) to 15 min (bands at 160 k-points) on 16 vCPUs (Intel Xeon), summing to 79 min.", "BoltzTraP2, band interpolation and Boltzmann transport (80 atoms, 20 bands, 393 irreducible k-points): 14 s on 4 vCPUs (AMD EPYC).", "Together these used 21 vCPU-hours."]}}